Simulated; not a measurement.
{"formula": "Np(PO4)F", "space_group": "Pnma", "property": "relaxed structure and formation energy", "method": {"name": "r²SCAN+U (U = 1 eV on Np)", "program": "dft", "known_error": "On 18 oxides and halides of Np and Pu in our tests, each left out of the fit of its elements' energies, it missed measured formation enthalpies by 0.04 eV per atom on average, but, partly against estimated enthalpies, it put some halides 0.05 to 0.27 too low."}, "notes": ["A learned potential took the relaxation's first steps, and DFT finished it. No distortion of lower symmetry was looked for, except any that an order of spins or orbitals brings, so the crystal may be unstable against one.", "The values with spin–orbit coupling rest on a further run, with no atom moved and the spins started along c. All the others leave it out.", "The hull is built from a list of measured and predicted phases of these elements, in the same method. Most of those were relaxed by a learned potential and then loosely by DFT, which in a few left the potential's cell as it was.", "The energies of the metals with a U, and of O₂, F₂ and Cl₂, each have a shift that is fitted to measured formation enthalpies.", "In our tests on halides, partly against estimated enthalpies, the method favoured trivalent Np too much, by up to 0.25 eV per atom, which bears on the energy above the hull.", "A label such as O1 counts that element's sites, in the structure's order.", "The formation energy is relative to Np's fitted energy, black P (measured enthalpies usually start from red P or else from white P, which lies higher), O₂'s fitted energy and F₂'s fitted energy.", "Our list of phases has no other structure of this formula, so none was compared.", "The moments on neptunium are the spins alone, without the orbital moment, which opposes the spin and is usually as large or larger. The real moments on neptunium, and their order, may be quite different, or they may vanish.", "Neptunium has no stable isotope, so this crystal is radioactive.", "The formation energy isn't corrected for spin–orbit coupling.", "In our tests on NpO₂ and PuO₂, the gap in r²SCAN+U was 0.9 to 1.4 eV too narrow (against the measured gaps in McCleskey et al., J. Appl. Phys. 113, 013515, 2013).", "r²SCAN+U can choose the wrong magnetic order, or give one to a crystal that really has none."], "caution": "Some of these results are doubtful; see the notes after them.", "structure": {"cell": {"a": 8.679, "b": 6.959, "c": 6.328}, "sites": [["Np", "4c", 0.0541, 0.25, 0.152], ["P", "4c", 0.3953, 0.25, 0.8164], ["O", "4c", 0.0043, 0.25, 0.4947], ["O", "4c", 0.2283, 0.25, 0.8839], ["O", "8d", 0.0681, 0.5769, 0.1691], ["F", "4c", 0.2858, 0.25, 0.3095]], "relaxed_in": "r²SCAN+U (U = 1 eV on Np)", "before_relaxation": {"source": "a calculated one from the Materials Project", "space_group": "Pnma", "cell": {"a": 8.671, "b": 6.998, "c": 6.417}, "sites": [["Np", "4c", 0.0567, 0.25, 0.1513], ["P", "4c", 0.4005, 0.25, 0.8211], ["O", "4c", 0.0126, 0.25, 0.4939], ["O", "4c", 0.2328, 0.25, 0.8954], ["O", "8d", 0.067, 0.5756, 0.1742], ["F", "4c", 0.2941, 0.25, 0.3078]]}}, "values": {"formation_energy_eV_per_atom": -3.204, "energy_above_hull_meV_per_atom": 0, "band_gap_eV": 2.16, "gap_is_direct": false, "least_direct_gap_eV": 2.2, "density_g_per_cm3": 6.1, "volume_Å3_per_atom": 13.65, "magnetic_order": "antiferromagnetic", "kind_of_order_is_decided_in_this_method": true, "net_moment_μB_per_formula_unit": 0.0, "band_gap_with_spin_orbit_eV": 2.07, "dimensions_of_bonding": 3, "is_polar": false, "nearest_neighbours_Å": {"P–O": 1.51, "Np–O": 2.21, "Np–F": 2.24}, "neighbours": {"Np": "6 O (4 at 2.21 to 2.28 and 2 at 2.59 Å) and 2 F at 2.24 and 2.34 Å", "P": "4 O (1 at 1.51, 1 at 1.52 and 2 at 1.56 Å)", "O1": "1 P at 1.52 Å and 1 Np at 2.21 Å", "O2": "1 P at 1.51 Å and 1 Np at 2.27 Å", "O3": "1 P at 1.56 Å and 2 Np at 2.28 and 2.59 Å", "F": "2 Np at 2.24 and 2.34 Å (160° apart)"}, "lowest_mixture_of_other_formulas": [{"formula": "Np2O(PO4)2", "space_group": "Cmce", "share_of_atoms": 0.464, "formation_energy_eV_per_atom": -3.08, "structure_is_by_analogy": true}, {"formula": "NpP2O7", "space_group": "P2_1/c", "share_of_atoms": 0.357, "formation_energy_eV_per_atom": -2.881, "structure_is_by_analogy": true}, {"formula": "NpF4", "space_group": "C2/c", "share_of_atoms": 0.179, "formation_energy_eV_per_atom": -3.96, "structure_is_from": "OQMD"}], "energy_above_that_mixture_meV_per_atom": -38}, "notes_on_the_results": {"notes": ["The relaxed crystal is itself among the listed phases, one from the Materials Project, and the Materials Project or the COD lists a sample in its space group.", "Occupations of the f shells' natural orbitals, out of 1 for each spin, with U = 1 eV on Np: Np, majority 1.00, 0.99 × 2, 0.11, 0.10, 0.07, 0.03 and minority 0.08, 0.07, 0.05, 0.04, 0.03 × 2, 0.02. These 5f orbitals are found without spin–orbit coupling, which would mix them, so the real states are combinations of them.", "The electrons with a U may settle in several states, and this is the lowest that a search found in this cell.", "The band gap is indirect, from the zone-boundary point k = (0, 0.5, 0.5) to Γ. The least direct gap lies at the zone-boundary point k = (0, 0.5, 0.5). Here k is in the reciprocal axes of the conventional cell."]}, "run_times": {"relaxation_and_ground_state": ["The learned potential PET-OMat, first guess at the structure, which DFT may not use (28 atoms): 10 s on 4 vCPUs (AMD EPYC).", "r²SCAN+U single point, 9 runs (28 atoms): from 42 s (24 k-points, spin-polarised, light settings) to 1.8 min (24 k-points, spin-polarised) on 4 vCPUs (AMD EPYC), summing to 8.8 min.", "r²SCAN+U single point, 13 runs (spin-polarised): from 16 s (28 atoms, 24 k-points, light settings) to 1.9 min (28 atoms, 96 k-points) on 16 vCPUs (AMD EPYC), summing to 10 min.", "r²SCAN+U search for the lowest filling of the orbitals, 2 runs (28 atoms, 8 k-points, spin-polarised, light settings): 56 s to 3.5 min each on 4 vCPUs (AMD EPYC).", "r²SCAN+U relaxation (28 atoms, 24 k-points, spin-polarised, 9 steps): 2.4 min on 16 vCPUs (AMD EPYC).", "r²SCAN+U single point with band energies, 3 runs (28 atoms, spin-polarised): from 45 s (24 k-points, bands at 14 k-points) to 89 s (96 k-points, bands at 52 k-points) on 16 vCPUs (AMD EPYC), summing to 3.5 min.", "r²SCAN+U+SOC single point with band energies (28 atoms, 24 k-points, bands at 14 k-points): 5.8 min on 16 vCPUs (AMD EPYC).", "Together these used 6.7 vCPU-hours."]}}